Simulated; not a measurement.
{"property": "XPS core-level shifts at a defect", "host": "α-Al₂O₃", "formula": "Al2O3", "space_group": "R-3c", "defect": "C on a site of Al", "symbol": "C_Al(-1)", "charge": -1, "series": ["Core-level shifts of C in α-Al₂O₃", "Core-level shifts of the host's atoms around a guest on a site of Al in α-Al₂O₃"], "method": "Every value is calculated by DFT, and not measured, in the plane-wave PAW program VASP 6.6.1. The cell has 190 sites, on a lattice from r²SCAN in our DFT code, with one mean-value k-point, a cutoff of 410 eV and the PAW files Al_GW, C and O. The start is the lowest state of this charge in an earlier search of many sites, shapes and spins, in r²SCAN and HSE06. Its relaxation is in the meta-GGA r²SCAN, as a closed shell. That state's bonds, charges and core levels are used to choose at most three atoms, within 5.5 Å of the defect. On that structure, r²SCAN, the screened hybrid HSE06 and the GGA PBEsol give each one's binding energy as the difference of two total energies (ΔSCF), without and with a whole core hole. Its electron leaves the cell, the valence electrons relax, and the atoms and the other core electrons are held. The hole has no spin, and there is no spin–orbit coupling. Such an energy holds a constant of the PAW file, so only its shift is given, from a reference in the same supercell. Our own code aligns each cell with the perfect one by its far atoms' core levels, and takes out the potential of a charged defect's images, as Kumagai and Oba's point charges (Phys. Rev. B 89, 195205) in the crystal's calculated static permittivity. Bader charges are from critic2, with the smooth valence density summed in the whole density's basins, so they can differ from all-electron ones. The warm-ups start from neutral atoms' density, which in a charged cell draws a harmless warning from VASP's mixer (BRMIX).", "definitions": "A positive shift is to a higher binding energy. It's that between two peaks of one sample, with one Fermi level, in the limit of few defects. A defect that moves the Fermi level also moves all the peaks together, which isn't counted. A charged defect's own potential is counted, with no screening by free carriers or by a nearby defect of the other sign. The initial-state part is from the Kohn–Sham core level in the ground state, and the screening part is the rest, which is negative where the electrons screen the hole better than at the reference. The final state is the one that an SCF with a closed shell reached, and there are no satellites, widths or intensities. Few atoms lie beside a dilute defect, so a shift doesn't show that its peak could be seen. A small v is a vacancy.", "lab_check": "This method missed its lab check, whose mark was a mean miss of 25%. On 36 shifts of a host's atom with one or two known bonds changed, r²SCAN's mean miss was 0.63 eV, or 56% of the measured shifts' mean size (59% in HSE06 and 52% in PBEsol). Of the 34 that were measured at 0.3 eV or more, it gave 33 the right sign and 1 almost no shift, but it gave the smaller shift of Si–H in silicon the wrong sign. All are lines of O, C, Si, Ge or As, so no metal's line was checked, and none was measured at a lone defect in a bulk crystal. They are of the same bond at a surface, at an interface or in a film, where its strain, screening and charge differ. Our shift was too large in 13 of the 14 where our defect was charged (mostly O–H), and too small in 15 of the 22 where it was neutral. On 6 shifts between two forms of a guest, mostly in heavily doped or implanted samples, r²SCAN's mean miss was 2.55 eV (89%), with every sign right. Most of that miss is from two shifts in SiO₂ between forms of opposite charge, which it made about 2.5 times too large.", "known_error": "In our tests in r²SCAN, a cell about twice as large moved 35 shifts at 16 charged defects by a mean 0.02 eV (1.5% of their mean size) and at most 0.08, and 12 shifts at 6 neutral ones by a mean 0.04 eV (6%) and at most 0.15, at a deep defect in silicon. A cutoff of 600 eV with harder PAW files for the light elements moved 20 shifts by a mean 0.01 eV (0.7%). Like atoms' core levels in the perfect cells differ by up to 0.04 eV, and mostly by under 0.01, so a shift of under 0.1 eV means little. Searching 61 defects again, with three times the random moves, found a lower state at 7 of their 183 stable charges (4%).", "notes": ["In our tests on a few gas molecules, the frozen core of this PAW file for Al put two Al 2p shifts a mean 0.15 eV (12%) off all-electron ΔSCF's in PySCF."], "lines": [{"line": "C 1s", "atom": "C1", "which": "the defect's own C", "neighbours_in_r²SCAN": "3 O at 1.50 Å and 1 Al at 2.10 Å", "Bader_charge_in_r²SCAN_e": 0.82, "against": "the line of C_Al(+1) in the same crystal", "note": "With the hole in the reference the lowest empty level lies only 0.16 eV in r²SCAN and 0.14 eV in PBEsol above the highest filled one, at this k-point. So some charge may have fallen towards that hole, or another final state may lie close by, and this shift is less sure.", "shift_eV": {"r²SCAN": -4.66, "HSE06": -4.89, "PBEsol": -4.2}, "agreement_between_methods": "The three methods agree on the sign. They span 0.69 eV, or 15% of their mean size.", "parts_in_r²SCAN_eV": {"initial_state": -4.63, "screening": -0.03}, "alignment_and_images_included_in_r²SCAN_eV": -0.66, "reference_sites_in_r²SCAN": [{"neighbours": "3 O at 1.30 Å", "Bader_charge_e": 2.31}]}, {"line": "Al 2p", "atom": "Al5", "which": "the Al whose bonds the defect changes most, or one of several such, which is on or near a site of its own, 2.1 Å from the nearest part of the defect", "neighbours_in_r²SCAN": "6 O at 1.87 to 2.18 Å and 1 C at 2.10 Å", "Bader_charge_in_r²SCAN_e": 2.5, "against": "the line of Al in the perfect crystal", "shift_eV": {"r²SCAN": -0.41, "HSE06": -0.38, "PBEsol": -0.45}, "agreement_between_methods": "The three methods agree on the sign. They span 0.07 eV, or 17% of their mean size.", "parts_in_r²SCAN_eV": {"initial_state": -0.25, "screening": -0.16}, "alignment_and_images_included_in_r²SCAN_eV": -0.35, "reference_sites_in_r²SCAN": [{"neighbours": "6 O at 1.86 to 1.97 Å", "Bader_charge_e": 2.51}]}, {"line": "O 1s", "atom": "O2", "which": "the O whose bonds the defect changes most, or one of several such, which is on or near a site of its own, 1.5 Å from the nearest part of the defect", "neighbours_in_r²SCAN": "1 C at 1.50 Å and 3 Al at 1.94 to 2.12 Å", "Bader_charge_in_r²SCAN_e": -1.4, "against": "the line of O in the perfect crystal", "shift_eV": {"r²SCAN": 0.47, "HSE06": 0.5, "PBEsol": 0.49}, "agreement_between_methods": "The three methods agree on the sign. They span 0.03 eV, or 6% of their mean size.", "parts_in_r²SCAN_eV": {"initial_state": 0.91, "screening": -0.44}, "alignment_and_images_included_in_r²SCAN_eV": -0.36, "reference_sites_in_r²SCAN": [{"neighbours": "4 Al at 1.86 to 1.97 Å", "Bader_charge_e": -1.67}]}], "structure_in_r²SCAN": {"shape": "One C lies between the sites, with 3 O at 1.50 Å and 1 Al at 2.10 Å. A 6-fold site of Al is empty, 1.44 Å from the C.", "largest_force_eV_per_Å": 0.03, "triplet_above_the_closed_shell_at_this_structure_and_k_point_eV": 5.33, "nearest_and_most_shifted_atoms": {"columns": "atom, x, y and z (Å from the defect's middle), Bader charge (e), and initial-state shift (eV; Al 2p, C 1s and O 1s) from its own site in the perfect crystal, or for one of the defect's own atoms from its reference", "rows": ["C1 0.001 0.000 0.722 +0.82 -4.63", "O2 -1.420 -0.074 0.236 -1.40 +0.91", "O3 0.648 1.267 0.236 -1.40 +0.91", "O4 0.776 -1.195 0.236 -1.40 +0.91", "Al5 0.001 0.000 2.824 +2.50 -0.25", "O6 -0.779 1.331 -2.176 -1.64 -1.64", "O7 -0.763 -1.342 -2.176 -1.64 -1.64", "O8 1.544 0.010 -2.176 -1.64 -1.64", "O9 -0.988 1.519 2.375 -1.67 -0.36", "O10 1.811 0.096 2.376 -1.67 -0.36", "O11 -0.820 -1.616 2.376 -1.67 -0.36", "Al12 0.001 0.000 -3.193 +2.52 -1.19", "Al13 -2.241 -1.357 -1.243 +2.51 -0.35", "Al14 -0.054 2.620 -1.243 +2.51 -0.35", "Al15 2.297 -1.263 -1.243 +2.51 -0.35", "Al16 2.425 1.355 1.014 +2.51 -0.10", "Al17 -2.377 1.373 -2.924 +2.51 -0.79"]}, "references": {"C_Al(+1)": "One C lies 0.86 Å from a 6-fold site of Al, with 3 O at 1.30 Å."}, "primitive_cell_Å": ["-4.7596 0.0000 0.0000", "2.3798 -4.1219 0.0000", "-2.3798 1.3740 4.3321"], "supercell_matrix": [[-2, -3, -1], [0, 2, -1], [3, 0, -1]], "nearest_image_Å": 12.7}, "run_times": ["r²SCAN relaxation in VASP, with core levels and a triplet's single point, 2 runs (190 atoms): 694 to 1,064 s each on 16 vCPUs (AMD EPYC).", "r²SCAN relaxation of the perfect cell in VASP, with core levels and Bader charges (190 atoms): 284 s on 16 vCPUs (AMD EPYC).", "r²SCAN single point in VASP, and its Bader charges in critic2, 3 runs (190 atoms): 186 to 226 s each on 16 vCPUs (AMD EPYC, Intel Xeon).", "r²SCAN single points without a core hole and with each, in VASP, from a semilocal warm-up, 4 runs (190 atoms): 305 to 482 s each on 16 vCPUs (AMD EPYC).", "HSE06 single point without a core hole, in VASP, from a semilocal warm-up, 3 runs (190 atoms): 848 to 1,161 s each on 16 vCPUs (AMD EPYC).", "HSE06 single point with a core hole, in VASP, from a semilocal warm-up, 6 runs (190 atoms): 866 to 1,529 s each on 16 vCPUs (AMD EPYC, Intel Xeon).", "PBEsol single points without a core hole and with each, in VASP, from a semilocal warm-up, 4 runs (190 atoms): 150 to 517 s each on 16 vCPUs (AMD EPYC).", "PBEsol single point without a core hole, in VASP, from a semilocal warm-up (190 atoms): 63 s on 16 vCPUs (Intel Xeon)."]}